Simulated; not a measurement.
{"formula": "HgCdTe2", "space_group": "Pmn2_1", "property": "point defect", "of": {"defect": "Te on Hg's site"}, "method": {"name": "r²SCAN+rVV10 supercell at one k-point, searched from several starting structures in PBEsol, corrected for its size, and set against HSE06's band edges", "program": "VASP 6.6.1, with our DFT code for the band edges and the permittivity, and pydefect 0.10.1 for the correction"}, "notes": ["The remaining notes are on the crystal's structure and ground state.", "The ground state's two gaps alone don't show whether spin–orbit coupling has inverted the bands.", "With spin–orbit coupling a gap in r²SCAN+rVV10 is usually too narrow, unless the bands are inverted, so it needn't be nearer the real one than the gap without."], "caution": "Some of these results are doubtful; see the notes after them.", "structure": {"cell": {"a": 4.604, "b": 7.965, "c": 7.568}, "sites": [["Hg", "2a", 0, 0.0829, 0], ["Cd", "2a", 0, 0.4177, 0.4997], ["Te", "2a", 0, 0.0841, 0.3739], ["Te", "2a", 0, 0.4173, 0.8729]], "relaxed_in": "r²SCAN+rVV10", "starting_structure": "a calculated one from the Alexandria database"}, "values": {"host_band_gap_eV": 0.72, "stable_charges": [2, 1, 0], "transition_levels": [{"charges": "+2/+1", "above_valence_band_eV": 0.0, "below_conduction_band_eV": 0.72}, {"charges": "+1/0", "above_valence_band_eV": 0.14, "below_conduction_band_eV": 0.58}], "formation_energy_with_fermi_level_at_valence_band_top_eV": {"+2": 1.04, "+1": 1.05, "0": 1.19, "-1": 2.2, "-2": 3.06}, "formation_energy_with_fermi_level_in_mid_gap_eV": 1.19, "growth_for_these_energies": {"favours_the_defect": "most", "chemical_potentials_from_elements_at_0_K_eV": {"Te": 0.0, "Hg": -0.32}, "in_equilibrium_with": ["the phases into which the crystal would decompose, in its place", "elemental Te", "solid HgTe from the Materials Project"]}, "opposite_growth": {"chemical_potentials_from_elements_at_0_K_eV": {"Te": -0.32, "Hg": 0.0}, "in_equilibrium_with": ["the phases into which the crystal would decompose, in its place", "elemental Hg", "solid HgTe from the Materials Project"], "adds_to_formation_energy_eV": 0.65}, "unpaired_electrons": {"+2": 0, "+1": 1, "0": 0}}, "ground_state": {"method": "r²SCAN+rVV10", "program": "our DFT code", "energy_above_hull_meV_per_atom": 9, "magnetic_order": "none"}, "notes_on_the_results": {"notes": ["Charges from +4 to −2 were calculated, in a supercell of 48 atoms whose images lie 11.0 Å apart. There, at one mean-value k-point, away from Γ, VASP relaxed 29 defect structures with PBEsol, and then, with r²SCAN+rVV10, the best at each charge that the defect held. A relaxation stops, often at its first step in the second functional, once it is predicted to gain under 4 meV more in the first or 8 meV in the second, and that gain is counted. One that runs out of steps may have up to 50 meV left. The size correction (after Kumagai and Oba) uses a static permittivity of 13.5 to 14.5 by axis, from our DFT code's perturbation theory with r²SCAN. That functional gives this crystal a direct gap of only 0.34 eV, so the permittivity is a rough one, from a coarse k-mesh that avoids the points of high symmetry.", "Aligned by the mean electrostatic potential, HSE06's valence-band top lies 0.21 eV below r²SCAN+rVV10's, and its conduction-band bottom 0.21 eV above r²SCAN+rVV10's, whose gap is 0.30 eV with the supercell's settings. These values leave out spin–orbit coupling, which narrows the ground state's gap by 0.23 eV. Unless it is said below, a deep level stays put while those edges move, so its depth changes by that edge's shift.", "No negative state was found to be stable in the gap (though the crossing (0/−1) lies only 0.29 eV inside the conduction band).", "At a charge of +2, it has 4 Te at 2.94 to 2.99 Å, where Hg had 4 Te at 2.83 Å. At a charge of +1, with one unpaired electron and 75% of the atoms' spin on two Te, it has 4 Te at 2.92 to 3.39 Å, where Hg had 4 Te at 2.83 Å, and lies 0.7 Å off the site. At a charge of 0, it has 3 Te at 2.92 to 2.97 Å, where Hg had 4 Te at 2.83 Å (of which 1 Te is now 3.70 Å away), and lies 1.1 Å off the site.", "At a charge of −2 it or the atoms near it can rearrange, but the best such structure that was found misses being stable by 0.43 eV where it comes nearest: it has 2 Te at 2.92 to 3.09 Å and 2 Cd at 2.94 to 2.99 Å, where Hg had 4 Te at 2.83 Å (of which 2 Te are now 3.82 to 3.91 Å away), and lies 1.9 Å off the site, and one Te atom has moved 1.5 Å away from the defect's site.", "These energies put the crystal 9 meV per atom above its competing phases of other formulas, which is within the functional's error, so it is taken as level with them, which narrows the chemical potentials' range or fixes them.", "That near the valence-band top, and at so high a charge, (+2/+1) may not lie in the gap at all, given the error of the correction for the cell's size. Not every starting structure settled in the search for a distortion that traps an electron at a charge of +2, so a lower state at a charge of +1 may have been missed.", "These further numbers aren't settled. At a charge of +1 the search for a trapped electron found one that is bound by 0.52 eV, but its level reached the gap's other edge, where this method can't follow it.", "The level (+2/+1) lies inside r²SCAN's own valence band, and would leave the gap if it moved with that edge to HSE06's. The level (+1/0) lies inside r²SCAN's own valence band, and would leave the gap if it moved with that edge to HSE06's. The charge +1 is stable by only 0.07 eV, which is within this method's error, so it may not be stable at all. Only the nearest neighbours are listed, so longer bonds may be left out.", "Another form of this crystal is 5 meV per atom lower, so this one may be unstable to a distortion that this supercell can't hold.", "The remaining notes are on the crystal's structure and ground state.", "In r²SCAN+rVV10, a gap as narrow as this crystal's is often half the real one, or less."], "on_the_method": {"known_error": "This sort of defect wasn't checked systematically, but donors' levels deeper than 0.1 eV were 0.4 eV from measured ones on average, and anion vacancies' 0.6 eV; formation energies were 0.5 eV off for Schottky and Frenkel pairs, nearly all in halides, and a like calculation of neutral oxygen vacancies was 0.8 eV off."}}, "run_times": {"this_property": ["Our DFT code, r²SCAN single point, 2 runs (8 atoms): 10 s (45 k-points) and 20 s (144 k-points) on 4 vCPUs.", "Our DFT code, r²SCAN single point with band energies (8 atoms, 90 k-points, bands at 111 k-points): 14 s on 16 vCPUs (AMD EPYC).", "Our DFT code, r²SCAN single point with band energies, 2 runs (8 atoms, 90 k-points, bands at 4 k-points): 15 to 18 s each on 4 vCPUs (AMD EPYC).", "Our DFT code, HSE06 single point (8 atoms, 54 k-points): 1.8 min on 16 vCPUs (AMD EPYC).", "Our DFT code, r²SCAN single point with band energies (8 atoms, 72 k-points, bands at 4 k-points): 15 s on 4 vCPUs (AMD EPYC).", "Our DFT code, r²SCAN DFPT permittivity and Born charges with their ground state (8 atoms, 45 k-points): 3.0 min on 16 vCPUs (AMD EPYC).", "Our DFT code, r²SCAN DFPT Γ-point phonons with their ground state (8 atoms, 45 k-points): 15 min on 16 vCPUs (AMD EPYC).", "pydefect, finite-size charge corrections, 34 runs: 1 to 4 s each on 4 vCPUs, summing to 82 s.", "Its runs, timed or not, include those on the perfect crystal, and any on an element, but not those behind its hull of competing phases."]}}